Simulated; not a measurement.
{"formula": "Pd2HfGa", "space_group": "Fm-3m", "property": "formation and cohesive energy", "units": {"formation energy": "eV per atom", "cohesive energy": "eV per atom"}, "notes": ["These energies are for 0 K, without zero-point motion, and without spin–orbit coupling unless their method names it.", "The starting structure is a calculated one from the Alexandria database, with 4 atoms in the primitive cell.", "Each ground state has the lowest of a few collinear magnetic orders, which needn't be the real crystal's.", "A method without structure_from relaxed the crystal itself. Its time sums all of its runs on this crystal, with any search of magnetic orders. A method with structure_from starts from that ground state, whose runs its time leaves out, and so does one with relaxed_again_from, which then relaxes the crystal by its own method. Runs on elements and free atoms, which many crystals share, are mostly left out too. Machines differ, so like runs' times can differ severalfold. K-points are counted before symmetry."], "notes_on_several_methods": [{"methods": ["r²SCAN in our DFT code", "r²SCAN in VASP 6.6.1", "r²SCAN+rVV10", "r²SCAN+rVV10, corrected for spin–orbit coupling", "r²SCAN, corrected for spin–orbit coupling"], "note": "In tests, the formation energies of hafnium's oxides and nitrides differed by up to 0.07 eV per atom between programs that used the same functional."}], "calculated": {"learned potentials": [{"method": "MACE-MPA-0 (a learned potential that was trained on PBE), at its own relaxed structure and not DFT's", "program": "UPET 0.3.1; MACE 0.3.16; ASE 3.30", "values": {"formation energy": -0.74}, "vCPU_hours": 0.62, "longest_run": "The learned potentials MACE-MPA-0, PET-MAD, PET-OMat and PET-OMATPES, relaxation in each (40 atoms): 52 s on 4 vCPUs (AMD EPYC)", "time_is_shared_with": ["PET-MAD", "PET-OMATPES", "PET-OMat"]}, {"method": "PET-MAD (a learned potential that was trained on r²SCAN), at its own relaxed structure and not DFT's", "program": "UPET 0.3.1; MACE 0.3.16; ASE 3.30", "values": {"formation energy": -0.746}, "vCPU_hours": 0.62, "longest_run": "The learned potentials MACE-MPA-0, PET-MAD, PET-OMat and PET-OMATPES, relaxation in each (40 atoms): 52 s on 4 vCPUs (AMD EPYC)", "time_is_shared_with": ["PET-OMATPES", "PET-OMat", "MACE-MPA-0"]}, {"method": "PET-OMat (a learned potential that was trained on PBE), at its own relaxed structure and not DFT's", "program": "UPET 0.3.1; MACE 0.3.16; ASE 3.30", "values": {"formation energy": -0.72}, "vCPU_hours": 0.62, "longest_run": "The learned potentials MACE-MPA-0, PET-MAD, PET-OMat and PET-OMATPES, relaxation in each (40 atoms): 52 s on 4 vCPUs (AMD EPYC)", "time_is_shared_with": ["PET-MAD", "PET-OMATPES", "MACE-MPA-0"]}, {"method": "PET-OMATPES (a learned potential that was trained on r²SCAN), at its own relaxed structure and not DFT's", "program": "UPET 0.3.1; MACE 0.3.16; ASE 3.30", "values": {"formation energy": -0.753}, "vCPU_hours": 0.62, "longest_run": "The learned potentials MACE-MPA-0, PET-MAD, PET-OMat and PET-OMATPES, relaxation in each (40 atoms): 52 s on 4 vCPUs (AMD EPYC)", "time_is_shared_with": ["PET-MAD", "PET-OMat", "MACE-MPA-0"]}], "the local density approximation": [{"method": "LDA", "program": "our DFT code", "notes": ["Its PAW files were made for PBE, and in tests two programs' LDA formation energies typically differed by 0.01 eV per atom, and by 0.02 in oxides."], "values": {"formation energy": -0.757}, "magnetic_order": "none", "vCPU_hours": 0.059, "longest_run": "Our DFT code, LDA relaxation (4 atoms, 15×15×15 k-mesh, 2 steps): 10 s on 4 vCPUs (Intel Xeon)"}], "GGAs": [{"method": "AM05", "program": "VASP 6.6.1", "values": {"formation energy": -0.763}, "magnetic_order": "none"}, {"method": "BLYP", "program": "our DFT code", "values": {"formation energy": -0.643}, "magnetic_order": "none", "vCPU_hours": 0.1, "longest_run": "Our DFT code, BLYP relaxation (4 atoms, 15×15×15 k-mesh, 4 steps): 12 s on 4 vCPUs (Intel Xeon)", "notes_on_the_results": {"notes": ["Its formation energy is from fcc Pd (space group Fm-3m, ferromagnetic in BLYP, unlike the real metal), hcp Hf (space group P6_3/mmc) and α-Ga (space group Cmce)."]}}, {"method": "PBE", "program": "VASP 6.6.1", "values": {"formation energy": -0.722}, "magnetic_order": "none", "notes_on_the_results": {"notes": ["Its formation energy is from fcc Pd (space group Fm-3m, ferromagnetic in PBE, unlike the real metal), hcp Hf (space group P6_3/mmc) and α-Ga (space group Cmce)."]}}, {"method": "PBE", "program": "our DFT code", "values": {"formation energy": -0.716}, "magnetic_order": "none", "vCPU_hours": 0.057, "longest_run": "Our DFT code, PBE relaxation (4 atoms, 15×15×15 k-mesh, 4 steps): 8 s on 4 vCPUs (Intel Xeon)"}, {"method": "PBEsol", "program": "our DFT code", "values": {"formation energy": -0.75}, "magnetic_order": "none", "vCPU_hours": 0.062, "longest_run": "Our DFT code, PBEsol relaxation (4 atoms, 15×15×15 k-mesh, 3 steps): 11 s on 4 vCPUs (Intel Xeon)"}, {"method": "PBEsol", "program": "VASP 6.6.1", "values": {"formation energy": -0.759}, "magnetic_order": "none", "notes_on_the_results": {"notes": ["Its formation energy is from fcc Pd (space group Fm-3m, ferromagnetic in PBEsol, unlike the real metal), hcp Hf (space group P6_3/mmc) and α-Ga (space group Cmce)."]}}, {"method": "revPBE", "program": "our DFT code", "values": {"formation energy": -0.704}, "magnetic_order": "none", "vCPU_hours": 0.093, "longest_run": "Our DFT code, revPBE relaxation (4 atoms, 15×15×15 k-mesh, 2 steps): 11 s on 4 vCPUs (Intel Xeon)", "notes_on_the_results": {"notes": ["Its formation energy is from fcc Pd (space group Fm-3m, ferromagnetic in revPBE, unlike the real metal), hcp Hf (space group P6_3/mmc) and α-Ga (space group Cmce)."]}}, {"method": "RPBE", "program": "our DFT code", "values": {"formation energy": -0.699}, "magnetic_order": "none", "vCPU_hours": 0.089, "longest_run": "Our DFT code, RPBE single point (8 atoms, 256 k-points, spin-polarised, light settings): 11 s on 4 vCPUs (Intel Xeon)", "notes_on_the_results": {"notes": ["Its formation energy is from fcc Pd (space group Fm-3m, ferromagnetic in RPBE, unlike the real metal), hcp Hf (space group P6_3/mmc) and α-Ga (space group Cmce)."]}}], "GGAs with dispersion forces": [{"method": "BEEF-vdW", "program": "VASP 6.6.1", "values": {"formation energy": -0.682}, "magnetic_order": "none", "notes_on_the_results": {"notes": ["Its formation energy is from fcc Pd (space group Fm-3m, ferromagnetic in BEEF-vdW, unlike the real metal), hcp Hf (space group P6_3/mmc) and α-Ga (space group Cmce)."]}}, {"method": "optB86b-vdW", "program": "VASP 6.6.1", "values": {"formation energy": -0.732}, "magnetic_order": "none", "notes_on_the_results": {"notes": ["Its formation energy is from fcc Pd (space group Fm-3m, ferromagnetic in optB86b-vdW, unlike the real metal), hcp Hf (space group P6_3/mmc) and α-Ga (space group Cmce)."]}}, {"method": "optB88-vdW", "program": "VASP 6.6.1", "values": {"formation energy": -0.707}, "magnetic_order": "none", "notes_on_the_results": {"notes": ["Its formation energy is from fcc Pd (space group Fm-3m, ferromagnetic in optB88-vdW, unlike the real metal), hcp Hf (space group P6_3/mmc) and α-Ga (space group Cmce)."]}}, {"method": "PBE+D3", "program": "our DFT code", "values": {"formation energy": -0.739}, "magnetic_order": "none", "vCPU_hours": 0.061, "longest_run": "Our DFT code, PBE+D3 relaxation (4 atoms, 15×15×15 k-mesh, 4 steps): 9 s on 4 vCPUs (Intel Xeon)"}, {"method": "rev-vdW-DF2", "program": "VASP 6.6.1", "values": {"formation energy": -0.727}, "magnetic_order": "none", "notes_on_the_results": {"notes": ["Its formation energy is from fcc Pd (space group Fm-3m, ferromagnetic in rev-vdW-DF2, unlike the real metal), hcp Hf (space group P6_3/mmc) and α-Ga (space group Cmce)."]}}, {"method": "revPBE+D3", "program": "our DFT code", "values": {"formation energy": -0.744}, "magnetic_order": "none", "vCPU_hours": 0.064, "longest_run": "Our DFT code, revPBE+D3 relaxation (4 atoms, 15×15×15 k-mesh, 3 steps): 10 s on 4 vCPUs (Intel Xeon)"}, {"method": "rVV10", "program": "VASP 6.6.1", "values": {"formation energy": -0.672}, "magnetic_order": "none", "notes_on_the_results": {"notes": ["Its formation energy is from fcc Pd (space group Fm-3m, ferromagnetic in rVV10, unlike the real metal), hcp Hf (space group P6_3/mmc) and α-Ga (space group Cmce)."]}}, {"method": "vdW-DF-cx", "program": "VASP 6.6.1", "values": {"formation energy": -0.748}, "magnetic_order": "none"}, {"method": "vdW-DF2", "program": "VASP 6.6.1", "values": {"formation energy": -0.577}, "magnetic_order": "none", "notes_on_the_results": {"notes": ["Its formation energy is from fcc Pd (space group Fm-3m, ferromagnetic in vdW-DF2, unlike the real metal), hcp Hf (space group P6_3/mmc) and α-Ga (space group Cmce)."]}}, {"method": "vdW-DF3-opt2", "program": "VASP 6.6.1", "values": {"formation energy": -0.729}, "magnetic_order": "none", "notes_on_the_results": {"notes": ["Its formation energy is from fcc Pd (space group Fm-3m, ferromagnetic in vdW-DF3-opt2, unlike the real metal), hcp Hf (space group P6_3/mmc) and α-Ga (space group Cmce)."]}}, {"method": "BEEF-vdW, with its ensemble's spread", "program": "VASP 6.6.1", "relaxed_again_from": "r²SCAN", "uncertainty_of_the_calculation": {"formation energy": 0.1}, "values": {"formation energy": -0.682}}], "meta-GGAs": [{"method": "LAK", "program": "VASP 6.6.1", "values": {"formation energy": -0.631}, "magnetic_order": "none", "notes_on_the_results": {"notes": ["Its formation energy is from fcc Pd (space group Fm-3m, ferromagnetic in LAK, unlike the real metal), hcp Hf (space group P6_3/mmc) and α-Ga (space group Cmce)."]}}, {"method": "MS2", "program": "VASP 6.6.1", "values": {"formation energy": -0.753}, "magnetic_order": "none", "notes_on_the_results": {"notes": ["Its formation energy is from fcc Pd (space group Fm-3m, ferromagnetic in MS2, unlike the real metal), hcp Hf (space group P6_3/mmc) and α-Ga (space group Cmce)."]}}, {"method": "OFR2", "program": "VASP 6.6.1", "notes": ["In our tests this functional took one or more elements, which it isn't run on, to energies that seem too low by over 0.1 eV per atom. A compound could do the same."], "values": {"formation energy": -0.724}, "magnetic_order": "none", "notes_on_the_results": {"notes": ["Its formation energy is from fcc Pd (space group Fm-3m, ferromagnetic in OFR2, unlike the real metal), hcp Hf (space group P6_3/mmc) and α-Ga (space group Cmce)."]}}, {"method": "revTPSS", "program": "VASP 6.6.1", "notes": ["In our tests this functional took one or more elements, which it isn't run on, to energies that seem too low by over 0.1 eV per atom. A compound could do the same."], "values": {"formation energy": -0.769}, "magnetic_order": "none", "notes_on_the_results": {"notes": ["Its formation energy is from fcc Pd (space group Fm-3m, ferromagnetic in revTPSS, unlike the real metal), hcp Hf (space group P6_3/mmc) and α-Ga (space group Cmce)."]}}, {"method": "r²SCAN", "program": "our DFT code", "values": {"formation energy": -0.742, "cohesive energy": 5.09}, "magnetic_order": "none", "vCPU_hours": 0.086, "longest_run": "Our DFT code, r²SCAN relaxation (4 atoms, 15×15×15 k-mesh, 4 steps): 17 s on 4 vCPUs (Intel Xeon)"}, {"method": "r²SCAN", "program": "VASP 6.6.1", "values": {"formation energy": -0.752, "cohesive energy": 5.12}, "magnetic_order": "none"}, {"method": "r²SCAN", "program": "ABINIT 10.8.3", "values": {"formation energy": -0.745}, "magnetic_order": "none"}, {"method": "r²SCAN+D3", "program": "our DFT code", "values": {"formation energy": -0.755}, "magnetic_order": "none", "vCPU_hours": 0.063, "longest_run": "Our DFT code, r²SCAN+D3 relaxation (4 atoms, 15×15×15 k-mesh, 3 steps): 8 s on 4 vCPUs (Intel Xeon)", "notes_on_the_results": {"notes": ["Its formation energy is from fcc Pd (space group Fm-3m, ferromagnetic in r²SCAN+D3, unlike the real metal; the moments lower it by about 10 meV per atom), hcp Hf (space group P6_3/mmc) and α-Ga (space group Cmce)."]}}, {"method": "r²SCAN+D4", "program": "our DFT code", "values": {"formation energy": -0.743}, "magnetic_order": "none", "vCPU_hours": 0.071, "longest_run": "Our DFT code, r²SCAN+D4 relaxation (4 atoms, 15×15×15 k-mesh, 4 steps): 15 s on 4 vCPUs (Intel Xeon)", "notes_on_the_results": {"notes": ["Its formation energy is from fcc Pd (space group Fm-3m, ferromagnetic in r²SCAN+D4, unlike the real metal; the moments lower it by about 10 meV per atom), hcp Hf (space group P6_3/mmc) and α-Ga (space group Cmce)."]}}, {"method": "r²SCAN+rVV10", "program": "our DFT code", "values": {"formation energy": -0.753, "cohesive energy": 5.41}, "magnetic_order": "none", "vCPU_hours": 0.1, "longest_run": "Our DFT code, r²SCAN+rVV10 relaxation (4 atoms, 15×15×15 k-mesh, 3 steps): 9 s on 16 vCPUs (Intel Xeon)", "notes_on_the_results": {"notes": ["Its formation energy is from fcc Pd (space group Fm-3m, ferromagnetic in r²SCAN+rVV10, unlike the real metal; the moments lower it by about 10 meV per atom), hcp Hf (space group P6_3/mmc) and α-Ga (space group Cmce)."]}}, {"method": "r²SCAN-L", "program": "VASP 6.6.1", "notes": ["In our tests this functional took one or more elements, which it isn't run on, to energies that seem too low by over 0.1 eV per atom. A compound could do the same."], "values": {"formation energy": -0.67}, "magnetic_order": "none", "notes_on_the_results": {"notes": ["Its formation energy is from fcc Pd (space group Fm-3m, ferromagnetic in r²SCAN-L, unlike the real metal), hcp Hf (space group P6_3/mmc) and α-Ga (space group Cmce)."]}}, {"method": "SCAN", "program": "VASP 6.6.1", "values": {"formation energy": -0.777}, "magnetic_order": "none", "notes_on_the_results": {"notes": ["Its formation energy is from fcc Pd (space group Fm-3m, ferromagnetic in SCAN, unlike the real metal), hcp Hf (space group P6_3/mmc) and α-Ga (space group Cmce)."]}}, {"method": "r²SCAN+rVV10, corrected for spin–orbit coupling", "program": "our DFT code", "structure_from": "r²SCAN+rVV10", "spin_orbit_shift_from": {"formation energy": "r²SCAN+rVV10+SOC in our DFT code", "cohesive energy": "r²SCAN+rVV10+SOC in our DFT code"}, "values": {"formation energy": -0.752}, "vCPU_hours": 0.031, "longest_run": "Our DFT code, r²SCAN+rVV10+SOC single point with density of states (4 atoms, 13×13×13 k-mesh): 7 s on 16 vCPUs (AMD EPYC)", "notes_on_the_results": {"notes": ["Its formation energy is from fcc Pd (space group Fm-3m, ferromagnetic in r²SCAN+rVV10, unlike the real metal; the moments lower it by about 10 meV per atom), hcp Hf (space group P6_3/mmc) and α-Ga (space group Cmce)."]}}, {"method": "r²SCAN, corrected for spin–orbit coupling", "program": "our DFT code", "structure_from": "r²SCAN", "spin_orbit_shift_from": {"formation energy": "r²SCAN+SOC in our DFT code", "cohesive energy": "r²SCAN+SOC in our DFT code"}, "values": {"formation energy": -0.74}, "vCPU_hours": 0.098, "longest_run": "Our DFT code, r²SCAN+SOC single point with density of states (4 atoms, 13×13×13 k-mesh): 22 s on 16 vCPUs (AMD EPYC)"}], "hybrid functionals": [{"method": "B3LYP", "program": "our DFT code", "values": {"formation energy": -0.78}, "magnetic_order": "none", "vCPU_hours": 1.6, "longest_run": "Our DFT code, B3LYP relaxation (4 atoms, 7×7×7 k-mesh, 5 steps): 2.4 min on 16 vCPUs (AMD EPYC)", "notes_on_the_results": {"notes": ["Its formation energy is from fcc Pd (space group Fm-3m, ferromagnetic in the lowest state that our search found in B3LYP, unlike the real metal), hcp Hf (space group P6_3/mmc) and α-Ga (space group Cmce)."]}}, {"method": "HSE06", "program": "our DFT code", "values": {"formation energy": -0.861}, "magnetic_order": "none", "vCPU_hours": 1.6, "longest_run": "Our DFT code, HSE06 relaxation (4 atoms, 7×7×7 k-mesh, 4 steps): 2.1 min on 16 vCPUs (AMD EPYC)", "notes_on_the_results": {"notes": ["Its formation energy is from fcc Pd (space group Fm-3m, ferromagnetic in the lowest state that our search found in HSE06, unlike the real metal; the moments lower it by about 50 meV per atom), hcp Hf (space group P6_3/mmc) and α-Ga (space group Cmce)."]}}, {"method": "HSE06", "program": "VASP 6.6.1", "values": {"formation energy": -0.853}, "magnetic_order": "ferromagnetic, too faint to trust", "notes_on_the_results": {"notes": ["Its formation energy is from fcc Pd (space group Fm-3m, ferromagnetic in the lowest state that our search found in HSE06, unlike the real metal; the moments lower it by about 50 meV per atom), hcp Hf (space group P6_3/mmc) and α-Ga (space group Cmce)."]}}, {"method": "HSE06+D3", "program": "our DFT code", "values": {"formation energy": -0.908}, "magnetic_order": "none", "vCPU_hours": 1.8, "longest_run": "Our DFT code, HSE06+D3 relaxation (4 atoms, 7×7×7 k-mesh, 5 steps): 3.3 min on 16 vCPUs (Intel Xeon)", "notes_on_the_results": {"notes": ["Its formation energy is from fcc Pd (space group Fm-3m, ferromagnetic in the lowest state that our search found in HSE06+D3, unlike the real metal; the moments lower it by about 50 meV per atom), hcp Hf (space group P6_3/mmc) and α-Ga (space group Cmce)."]}}, {"method": "HSEsol", "program": "our DFT code", "values": {"formation energy": -0.885}, "magnetic_order": "none", "vCPU_hours": 2.3, "longest_run": "Our DFT code, HSEsol relaxation (4 atoms, 7×7×7 k-mesh, 5 steps): 3.8 min on 16 vCPUs (Intel Xeon)", "notes_on_the_results": {"notes": ["Its formation energy is from fcc Pd (space group Fm-3m, ferromagnetic in the lowest state that our search found in HSEsol, unlike the real metal), hcp Hf (space group P6_3/mmc) and α-Ga (space group Cmce)."]}}, {"method": "PBE0", "program": "our DFT code", "values": {"formation energy": -0.874}, "magnetic_order": "none", "vCPU_hours": 1.9, "longest_run": "Our DFT code, PBE0 relaxation (4 atoms, 7×7×7 k-mesh, 4 steps): 3.4 min on 16 vCPUs (Intel Xeon)", "notes_on_the_results": {"notes": ["Its formation energy is from fcc Pd (space group Fm-3m, ferromagnetic in the lowest state that our search found in PBE0, unlike the real metal), hcp Hf (space group P6_3/mmc) and α-Ga (space group Cmce)."]}}, {"method": "r²SCAN0", "program": "our DFT code", "values": {"formation energy": -0.892}, "magnetic_order": "none", "vCPU_hours": 1.4, "longest_run": "Our DFT code, r²SCAN0 single point (4 atoms, 7×7×7 k-mesh, spin-polarised): 1.9 min on 16 vCPUs (AMD EPYC)", "notes_on_the_results": {"notes": ["Its formation energy is from fcc Pd (space group Fm-3m, ferromagnetic in the lowest state that our search found in r²SCAN0, unlike the real metal), hcp Hf (space group P6_3/mmc) and α-Ga (space group Cmce)."]}}, {"method": "r²SCANh", "program": "our DFT code", "values": {"formation energy": -0.804}, "magnetic_order": "none", "vCPU_hours": 1.5, "longest_run": "Our DFT code, r²SCANh single point (4 atoms, 7×7×7 k-mesh, spin-polarised): 1.9 min on 16 vCPUs (AMD EPYC)", "notes_on_the_results": {"notes": ["Its formation energy is from fcc Pd (space group Fm-3m, ferromagnetic in the lowest state that our search found in r²SCANh, unlike the real metal), hcp Hf (space group P6_3/mmc) and α-Ga (space group Cmce)."]}}, {"method": "HSE06, corrected for spin–orbit coupling", "program": "our DFT code", "structure_from": "HSE06", "spin_orbit_shift_from": {"formation energy": "r²SCAN+SOC in our DFT code"}, "values": {"formation energy": -0.859}, "vCPU_hours": 0.053, "longest_run": "Our DFT code, r²SCAN+SOC single point with density of states (4 atoms, 13×13×13 k-mesh): 12 s on 16 vCPUs (AMD EPYC)", "notes_on_the_results": {"notes": ["Its formation energy is from fcc Pd (space group Fm-3m, ferromagnetic in the lowest state that our search found in HSE06, unlike the real metal; the moments lower it by about 50 meV per atom), hcp Hf (space group P6_3/mmc) and α-Ga (space group Cmce)."]}}], "the RPA": [{"method": "RPA", "program": "VASP 6.6.1", "structure_from": "r²SCAN", "uncertainty_of_the_calculation": {"formation energy": 0.03, "cohesive energy": 0.1}, "notes": ["The RPA's orbitals, r²SCAN's and not PBEsol's, were chosen here partly because they matched measured energies and volumes slightly better, in tests that may have included this crystal."], "values": {"formation energy": -0.76, "cohesive energy": 4.81}}]}, "without_a_value": [{"methods": ["AFQMC on cohesion, on r²SCAN in our DFT code"], "why": "Our set-up doesn't run it: This set-up of AFQMC has no energy for a free atom of Pd."}, {"methods": ["diffusion Monte Carlo on cohesion, on r²SCAN in our DFT code"], "why": "Our set-up doesn't run it: This tool has no energy for a free atom of Hf."}], "notes_on_the_results": {"notes_on_several_methods": [{"methods": ["r²SCAN", "r²SCAN, corrected for spin–orbit coupling"], "note": "Its formation energy is from fcc Pd (space group Fm-3m, ferromagnetic in r²SCAN, unlike the real metal; the moments lower it by about 10 meV per atom), hcp Hf (space group P6_3/mmc) and α-Ga (space group Cmce)."}]}}